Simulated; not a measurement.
{"step": "AlH3(N(CH3)3)* → AlH2(N(CH3)3)* + H*", "covered_by": "Br*, 10 in the cell, or 7.2 a nm²", "face": "Al₃Ta(110)", "about": "Part of a network of reactions for the thermal atomic layer deposition of Al3Ta on itself. The slab was cut from the crystal at rev-vdW-DF2's lattice (a = 3.846, c = 8.550 Å), and is 8.1 Å thick, with its lowest 57% of atoms held and Al outermost. In rev-vdW-DF2 it had the lowest surface energy of 23 endings of 9 low-index faces that aren't polar, each in its smallest cell, at chemical potentials midway between those of the film's equilibria with its two neighbouring solids. In rev-vdW-DF2's tests of this slab with Cl, CO and an adatom, a finer k-mesh than the energies' moved an energy of adsorption by up to 0.01 eV (0.7%), a wider cell (where the site was the same) by 0.01 eV (0.6%), and more held layers by 0.04 eV (2.3%), where the percentages are of those energies' mean size.", "method": "Plane-wave PAW DFT in our DFT code. rev-vdW-DF2 made the structures and vibrations, from starts that learned potentials proposed, and r²SCAN+rVV10, optB88-vdW and RPBE are single points on those structures. optB88-vdW is close kin to rev-vdW-DF2, so their agreement shows little. RPBE has no dispersion, so it binds large fragments too weakly, to the slab and to each other. A star marks what is adsorbed. Energies are electronic, with no zero-point energy unless they say so. PET-MAD ran with D3 dispersion. The slab is Al66Ta18, with its lowest 48 atoms held, in a cell of 1.40 nm² by 27.5 Å, with a dipole correction. Its k-mesh is 2×2 shifted for structures and 3×3 for energies, which are extrapolated from a Gaussian smearing of 0.2 eV. Each energy had a search for lower electronic states. rev-vdW-DF2's also tested for a magnet, and the other methods have spin only where it found one. In a bond or a structure the slab's atoms are marked (s) and the layer's (l), and z is from the slab's highest atom under the layer alone. Atoms count as bonded within 1.22 times the sum of their covalent radii plus 0.1 Å, and hollows of different stacking aren't told apart. Wavenumbers are with the slab held still, so by the reduced mass the stretch of a bond to one of its atoms is too low, by up to about half where that atom is much the lighter. The layer is held still too, so the stretch of a heavy atom's bond to one of its light atoms can be several times too low. The layer's copies are spectators, and whatever the equation names is added to them. Every structure has that same count, which stay whole on the slab but are arranged anew, and its energy is taken against the layer alone, as its own search arranged it, which needn't be the lowest way. What is added can squeeze the spectators into the rest of a small cell, which can cost more than on a wide face at this coverage. Only a metal atom that is added, bare or in a complex, may bond to spectators, and not if one of its ligands is their like. Any other bond to one counts as another species, and so as another step. Whether such a layer would form, or last at a process's temperature, isn't tested here. Each reactant and product is at its lowest found, in a cell of its own with the whole layer. But AlH3(N(CH3)3)* was sought by landing the free molecule, so a lower form may lie behind a barrier. A path may pass through such a form, and the values still count from the given one.", "the_layer_alone_in_rev-vdW-DF2": {"copies_by_their_bonds": {"Br to 2 Al": 8, "Br to 2 Al and 1 Ta": 1, "Br to 1 Al": 1}, "it_rebuilds_the_face": "It moves atoms of the slab by up to about 1.6 Å."}, "search": "The learned potential PET-MAD began 18 scans and 40 guesses with the bonds half made, tried tops in 64 further arrangements of the spectators, and refined the lowest. DFT tried 3 of its lowest paths, and a lower one may exist. Moves between sites, of the spectators too, are taken to be faster than the step.", "known_errors": ["Against 15 barriers of small molecules on Ru, Rh, Ir and NiAl, derived from measurements (three are those of functionals that match molecular beams, one of them RPBE), the mean absolute error was 0.41 eV (46% of the mean size) in rev-vdW-DF2, 0.50 (55%) in r²SCAN+rVV10, 0.35 (39%) in optB88-vdW and 0.16 (18%) in RPBE. On average rev-vdW-DF2 put the 7 from the gas 0.56 eV (77%) too low, the 5 splittings on the surface 0.29 eV (31%) too low and the 3 recombinations 0.28 eV (22%) too high. In rev-vdW-DF2, 29 differences between them of over 0.2 eV (0.87 on average) were 58% off, and 86% had the right sign. So rev-vdW-DF2 missed our pass mark (0.2 eV and 25%, with differences under 50% off and 85% right in sign). RPBE met it. Trends between faces are barely tested. No measured case had a halogen, a precursor or a large ligand, or was on Mo or a silicide.", "In all 26 whole reactions that were checked against tabulated enthalpies (of metal halides, carbonyls and RuO₄), all four methods put the way from the gaseous precursor to the film too far uphill, by a mean 1.6 to 1.9 eV a molecule (47% to 57% of the mean size). Their spread doesn't show this error, and how it's shared among the steps is unknown.", "That check is of clean faces. Among spectators only two values were checked, water's binding among O on Ru and CO's barrier to burning among O on Rh (with 0.44 of a layer, against the measured 0.5), and the mean absolute error was 0.18 eV (20% of the mean size) in rev-vdW-DF2, 0.33 (37%) in r²SCAN+rVV10, 0.18 (21%) in optB88-vdW and 0.27 (30%) in RPBE. These are too few for a pass.", "A lower arrangement may exist. A fragment that is no step's reactant has seldom had such a start.", "Of 161 random states and tops on covered faces, a search twice as long from another seed found one lower by over 0.1 eV for 29 (18%), by 1.12 eV at most, and only a higher one for 25. It found one for 1 of the 2 that had none.", "In 14 random cases with no spin in the narrower cells, VASP's r²SCAN+rVV10 gave the saddles' heights over their two ends within 0.008 eV of this program's on average (1.0% of their mean size), and 0.04 eV at worst."], "outcome": "The top is a saddle that was converged on DFT's forces, with a negative curvature along its mode. DFT relaxations from its two sides gave the structures before and after it. Those could stop at 0.05 eV/Å, so either may be a shelf and no true minimum.", "top_above_the_reactants_eV": {"covered": {"rev-vdW-DF2": 0.74, "r²SCAN+rVV10": 0.63, "optB88-vdW": 1.0, "RPBE": 1.05, "range": "0.42 eV, 49% of their mean size (0.37 eV without RPBE)"}, "clean": {"rev-vdW-DF2": 0.12, "r²SCAN+rVV10": 0.12, "optB88-vdW": 0.13, "RPBE": 0.14}}, "top_above_the_free_molecule_eV": {"covered": {"r²SCAN+rVV10": -0.66, "optB88-vdW": -0.24, "RPBE": 1.22, "signs": "differ, but only by RPBE's"}, "clean": {"rev-vdW-DF2": -1.48, "r²SCAN+rVV10": -1.71, "optB88-vdW": -1.4, "RPBE": -0.62}}, "rise_of_the_top_from_the_clean_face_eV": {"r²SCAN+rVV10": 1.04, "optB88-vdW": 1.15, "RPBE": 1.84, "signs": "agree"}, "entrance": "PET-MAD pressed the molecule through the layer onto the slab and lifted it off in several ways, and DFT relaxed only the highest point of the lowest one or two, with the height of its centre held and springs that keep its bonds from stretching far, which can raise it. A point whose layer then moved by over 0.8 Å is passed over, so the easiest way in may be lower. It lay 1.7 Å from the slab, and at -0.17 eV against the free molecule in rev-vdW-DF2. So no clear barrier over the gas was seen, but the potential may hide one further in. In rev-vdW-DF2 it takes 0.9 eV/Å to hold it there, so it's on a steep slope, and the top lies elsewhere.", "rates": {"about": "By transition-state theory, at kT/h over the highest in free energy of the top and the two sides, with no tunnelling, diffusion or count of equivalent paths. Where two fragments meet, a constant is per site, and is to be multiplied by both coverages. The adsorbate's atoms vibrate harmonically on a rigid slab, with imaginary modes and those under 50 cm⁻¹ raised to that, which understates the entropy of what is loosely bound. They leave out the layer's own vibrations and the entropy of its arrangements. The products apart have no energy here, so no rise to them is counted.", "°C": [200, 300, 400], "forward": {"rev-vdW-DF2_zero_point_change_to_the_top_eV": 0.0, "rev-vdW-DF2_prefactor_over_the_top_at_300_°C_per_s": "2.3e+11", "log10_rate_constant_per_s": {"rev-vdW-DF2": [3.5, 4.8, 5.8], "r²SCAN+rVV10": [4.7, 5.8, 6.6], "optB88-vdW": [0.8, 2.6, 3.8], "RPBE": [0.3, 2.2, 3.5], "range": [4.4, 3.6, 3.1], "range_without_RPBE": [3.9, 3.2, 2.8]}}, "from_the_gas": {"about": "Of an ideal gas that is trapped at every collision, and then either leaves or takes this step, on 15 sites a nm². It assumes a free way to where the path begins, which may be a ready hole in the layer, so the real chance may be orders of magnitude lower.", "collisions_per_site_and_s_at_10_Pa": [8600.0, 7800.0, 7200.0], "log10_chance_per_collision_if_the_way_in_is_free": {"rev-vdW-DF2": [-2.6, -3.1, -3.4], "r²SCAN+rVV10": [-0.1, -0.5, -1.1], "optB88-vdW": [-3.8, -4.0, -4.2], "RPBE": [-19.3, -16.9, -15.2], "range": [19.2, 16.4, 14.1], "range_without_RPBE": [3.7, 3.5, 3.1]}}}, "in_rev-vdW-DF2": {"apart": {"AlH3(N(CH3)3)*": "H to 1 Al", "H*": "H to 1 Al and 1 Ta"}, "along_the_path": {"before": {"eV_against_the_top_on_the_structures_mesh": -0.07, "parting_Al1–H15_Å": 1.77, "bonded": "Al to 2 Al and 1 Ta; H to 1 Ta; H to 1 Al (×2)"}, "top": {"eV_against_the_top_on_the_structures_mesh": 0.0, "parting_Al1–H15_Å": 2.33, "bonded": "Al to 2 Al and 1 Ta; H to 1 Al and 1 Ta; H to 1 Al (×2)"}, "after": {"eV_against_the_top_on_the_structures_mesh": -0.06, "parting_Al1–H15_Å": 2.92, "bonded": "Al to 2 Al and 1 Ta; H to 2 Al and 1 Ta; H to 1 Al (×2)"}}, "at_the_top": {"bonds_to_the_slab_Å": {"Al1–Al(s)": [2.65, 2.77], "Al1–Ta(s)": [2.83], "H15–Ta(s)": [1.88], "H15–Al(s)": [1.91], "H16–Al(s)": [1.81], "H17–Al(s)": [1.9]}, "own_bonds_Å": {"Al1–N6": 2.13, "C2–N6": 1.49, "N6–C7": 1.5, "N6–C11": 1.49, "Al1–H16": 1.73, "Al1–H17": 1.69}, "bader_charge_e": -0.72, "bader_charges_e": {"Al1": 1.63, "C2": 0.27, "N6": -1.13, "C7": 0.27, "C11": 0.27}, "work_function_eV": {"the_layer_alone": 5.25, "with_it": 4.44}, "wavenumbers_cm-1": "240i 89 100 114 134 160 195 246 266 286 304 308 348 422 440 527 621 706 740 800 901 955 963 1030 1087 1089 1143 1208 1211 1214 1309 1390 1395 1420 1423 1427 1436 1437 1453 1457 1466 1499 2939 2942 2946 3029 3031 3035 3082 3086 3089", "to_the_nearest_spectators_Å": ["H3–Br(l) 2.65", "H16–Br(l) 2.79", "H14–Br(l) 2.79"], "structure_Å": "Al1 0.00 0.00 0.57; C2 -0.07 1.29 3.36; H3 -0.95 1.77 2.93; H4 0.80 1.95 3.25; H5 -0.24 1.11 4.44; N6 0.19 -0.02 2.70; C7 -0.91 -0.93 3.16; H8 -1.88 -0.51 2.86; H9 -0.87 -1.00 4.26; H10 -0.80 -1.92 2.72; C11 1.49 -0.52 3.22; H12 1.67 -1.54 2.88; H13 1.46 -0.50 4.32; H14 2.30 0.14 2.87; H15 1.93 -0.73 -0.51; H16 -1.11 1.32 0.54; H17 -1.14 -1.24 0.52; Ta(s) 1.05 -0.11 -2.06; Al(s) -0.42 2.16 -0.90; Al(s) -0.44 -2.33 -0.86; Al(s) 2.48 -2.56 -0.69; Br(l) -2.94 3.44 2.34; Br(l) -3.85 0.95 0.17; Br(l) 3.93 1.70 1.24"}}, "notes": ["AlH3(N(CH3)3)* is bound differently on the clean face (Al to 4 Al and 1 Ta; H to 1 Al (×3)), so the two faces' values are of unlike states.", "On the clean face, the saddle's mode hardly changes the reacting Al–H distance, so it's mainly another motion, such as a turn, a slide or an approach to the slab.", "Where a top lies below the reactants or the products, the barrier is only the rise to the higher of those.", "In RPBE the reactant lies above the free molecule at this structure, so barriers and rates from that state mean little there."], "notes_on_the_results": {"doubts": ["AlH3(N(CH3)3)*, with the layer, moves an atom of the slab by about 1.83 Å, so it doesn't simply lie on the face as that was cut.", "H*, with the layer, moves an atom of the slab by about 1.58 Å, so it doesn't simply lie on the face as that was cut.", "The top, with the layer, moves an atom of the slab by about 1.78 Å, so it doesn't simply lie on the face as that was cut."]}, "run_times": ["a search for a fragment's layers with the learned potential PET-MAD (100 atoms): 2,437 s on 16 vCPUs (AMD EPYC).", "anneals by molecular dynamics, and relaxations with a learned potential, and not DFT (94 atoms): 85 s on one shared H100.", "relaxations with a learned potential, and not DFT (94 atoms): 1 s on one shared H100.", "rev-vdW-DF2 relaxation of a slab in our DFT code, 5 runs (94 atoms): 61 to 239 s each on 16 vCPUs (AMD EPYC).", "rev-vdW-DF2 single point on a slab in our DFT code, with a search for lower electronic states, 4 runs (94 to 111 atoms): 32 to 332 s each on 16 vCPUs (AMD EPYC).", "a search for a fragment's poses with the learned potential PET-MAD (101 atoms): 1,610 s on 16 vCPUs (AMD EPYC).", "a search for a step's saddles with the learned potential PET-MAD, 2 runs (101 to 111 atoms): 925 to 3,964 s each on 16 vCPUs (AMD EPYC, Intel Xeon).", "a search for a fragment's poses among spectators with the learned potential PET-MAD (111 atoms): 1,659 s on 16 vCPUs (AMD EPYC).", "rev-vdW-DF2 search for a saddle and its ends in our DFT code, with the learned potential PET-MAD choosing the steps (111 atoms): 1,393 s on 16 vCPUs (AMD EPYC).", "r²SCAN+rVV10 single point on a slab in our DFT code, with a search for lower electronic states, 2 runs (94 to 111 atoms): 236 to 303 s each on 16 vCPUs (Intel Xeon).", "optB88-vdW single point on a slab in our DFT code, with a search for lower electronic states, 2 runs (94 to 111 atoms): 83 to 105 s each on 16 vCPUs (Intel Xeon).", "RPBE single point on a slab in our DFT code, with a search for lower electronic states, 2 runs (94 to 111 atoms): 56 to 78 s each on 16 vCPUs (Intel Xeon).", "rev-vdW-DF2 force constants of an adsorbate by finite differences in our DFT code, 3 runs (111 atoms): 560 to 1,394 s each on 16 vCPUs (AMD EPYC, Intel Xeon)."]}